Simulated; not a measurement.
{"formula": "SrSiS3", "space_group": "C2/m", "property": "elastic stiffness", "method": {"name": "r²SCAN, from the stresses under strains of about 1% with the atoms relaxed, at 0 K", "program": "dft", "known_error": "In our tests of r²SCAN on semiconductors and insulators without moments, the bulk modulus was typically 6% from the measured one (167 crystals), and the shear modulus 4%, mostly too high (57)."}, "notes": ["The constants are the independent ones, in Voigt's notation, with x along a and y in the plane of a and b.", "The first three moduli are a polycrystal's, as Hill's means of Reuss's and Voigt's bounds, and they give the sound speeds and the Debye temperature. The hydrostatic bulk modulus is a single crystal's, in the limit of zero pressure. The minimum conductivity is Cahill's estimate of what vibrations alone would carry in the same solid fully disordered, at high temperature, and isn't the crystal's.", "An elastically stable crystal can still have unstable vibrations.", "The remaining notes are on the crystal's structure and ground state.", "The gap in r²SCAN is typically 20 to 30% too narrow, by our tests."], "values": {"bulk_modulus_GPa": 37.4, "shear_modulus_GPa": 18.4, "young_modulus_GPa": 47.5, "poisson_ratio": 0.29, "elastically_stable": true, "elastic_constants_GPa": {"C11": 49.3, "C12": 22.6, "C13": 29.9, "C22": 93.1, "C23": 28.7, "C33": 55.3, "C44": 21.6, "C55": 22.9, "C66": 16.1, "C15": 9.0, "C25": -1.1, "C35": 12.0, "C46": -0.2}, "density_g_per_cm3": 2.98, "hydrostatic_bulk_modulus_GPa": 34.8, "bulk_modulus_bounds_GPa": [34.8, 40.0], "shear_modulus_bounds_GPa": [17.0, 19.9], "universal_anisotropy_index": 1.0, "bulk_over_shear_modulus": 2.03, "young_moduli_along_x_y_z_GPa": [32.0, 73.6, 31.8], "linear_compressibilities_along_x_y_z_per_TPa": [13.9, 3.86, 11.0], "longitudinal_sound_speed_km_per_s": 4.57, "transverse_sound_speed_km_per_s": 2.49, "mean_sound_speed_km_per_s": 2.78, "debye_temperature_K": 288, "minimum_lattice_thermal_conductivity_W_per_m_K": 0.64}, "structure": {"cell": {"a": 11.305, "b": 8.831, "c": 4.744, "beta": 93.04}, "sites": [["Sr", "4i", 0.203, 0, 0.7487], ["Si", "4g", 0, 0.3315, 0], ["S", "4i", 0.4011, 0, 0.2268], ["S", "8j", 0.1263, 0.2081, 0.2345]], "relaxed_in": "r²SCAN", "starting_structure": "a calculated one from the Alexandria database"}, "ground_state": {"method": "r²SCAN", "program": "dft", "energy_above_hull_meV_per_atom": 41, "magnetic_order": "none"}, "run_times": {"this_property": ["r²SCAN relaxation in a fixed cell for the elastic constants, 9 runs (10 atoms, 80 k-points): from 8 s (4 steps) to 14 s (6 steps) on 16 vCPUs (AMD EPYC), summing to 93 s."]}}